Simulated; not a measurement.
{"what": "the N 1s and Ga 2p XPS lines at a defect", "defect": "a dangling bond on N, backed by three Ga", "place": "1.0 Å into the GaN from interface 2, the N face, (000-1), of GaN under Si₃N₄", "stack": "Si₃N₄ on the polar faces of GaN", "series": ["XPS lines: the dangling bond left at site 174 in a stack of Si₃N₄ on the polar faces of Al₀.₂₅Ga₀.₇₅N, and in stacks of the same bonding, by the channel's share of Al"], "model": "The clean cell has 292 atoms and is 11.5 × 11.5 Å in the plane. It repeats 12 Å of GaN and 11 Å of amorphous Si₃N₄, with no vacuum. In the plane the GaN has r²SCAN's lattice constant (a = 3.184 Å). The film is one small network of about 3.0 g/cm³, which stands in for the glass. 10% of its atoms are H, which its band edges and permittivity leave out. Interface 1 has 13 Ga–N bonds to the film. Interface 2 has seven N–Si bonds to the film, with three threefold N atoms left unbonded to it. Both faces' bonding was chosen by counting electrons, to fill every bond and to offset the crystal's polarisation. In r²SCAN the highest filled level, which lies mostly on N in the film, is 0.4 eV over the channel's valence edge. The cell has one twofold N atom, five fourfold N atoms and one fivefold Si atom. The cell is one of 48 networks that were annealed by switching bonds under a model of springs, with 21 H atoms on chosen sorts of site. The learned potential PET-MAD relaxed the lowest, and r²SCAN chose among eight for a low energy, a clean gap, a small field in the channel and a usual density. The cell was aged until 47 anneals and pushes with PET-MAD proposed nothing that r²SCAN put 0.01 eV lower. r²SCAN then relaxed its atoms and its period. A real interface has many local structures, and this is only one.", "method": "XPS binding energies by ΔSCF in VASP 6.6.1, with plane waves to 420 eV and PAW potentials, in the screened hybrid HSE06, the meta-GGA r²SCAN and the GGA PBEsol, each self-consistent. A binding energy is the total energy with one core electron taken from one atom, less the ground state's, with the atoms held. The valence electrons relax about the hole. The hole is spherical and has no spin, and the other core electrons are frozen, so there are no multiplets, spin–orbit splittings, satellites or widths. The structures were relaxed beforehand in our DFT code's HSE06. The runs have the one k-point (¼, ¼, ¼). The electron leaves the cell, and the hole's periodic images are removed by this study's own solution of Komsa and Pasquarello's model, with the layers' calculated optical permittivities. That leaves a lone hole at its nearest interface, with the thick layer on each side going on for ever, and with any layer of under 8.5 Å between them as it is. No layer has free carriers. The defect has the lowest form that a search found near its site, from starts that were built by rule or proposed by learned potentials. It's named as it was built, and its bonds show what it became. Only a few of the added and near atoms have a hole. Most near ones were picked for a bond to an added atom or for the largest change of their potential in our DFT code, so they aren't typical. Each charge has the spin that a search for lower electronic states found in our DFT code, and keeps it with the hole. Of the charges that stayed at the defect, those given are up to three that HSE06 has lowest as the Fermi level crosses the gap of GaN, with the one at its top, and the neutral one of a bare O vacancy. None under −4 was tried, and those over +4 only for some impurities and added protons. The defect's own images are removed by that model too, with static permittivities, and its cell is lined up with the clean stack at the far atoms. The PAW files are Ga_d, H, N and Si_GW. VASP's warning from BRMIX comes once, as a charged cell's run starts from neutral atoms' densities, and is harmless there. Where mixing didn't settle, a run went on by direct minimisation, and any error from FEXCP is that first try's.", "known_errors": "Against measurements, this study's HSE06 values (r²SCAN's at metals) were off on average by 0.32 eV (28.4%) in 55 shifts of atoms at interfaces or defects (with the right sign in 50 of the 51 of 0.3 eV or more), 0.33 eV (12.1%) in 16 shifts between layers (with the right sign in 16 of the 16 of 0.3 eV or more) and 0.42 eV (42% of a typical shift of 1 eV) in 38 lines counted from another element's or from a metal's Fermi level. Our marks are 25% with nine right signs in ten for each of the first two groups, and 0.5 eV for the third. By those, the first misses. Without GeO₂'s values, whose miss led us to change Ge's PAW file, the first group was 0.29 eV (26.6%) off, and the first misses. 49 more measured values have no calculated one. A measured peak's assignment to a bonding is itself often inferred, and some were measured on another shell, as Ga's and Ge's 3d. Of the shifts in the first two groups, Ga's 6 were 0.39 eV (55%) off, too small. As a test of the frozen core, HSE06's shifts between gas molecules were set against all-electron ΔSCF in PySCF: N 1s was, on average over 5 shifts, 0.07 eV (2%) off; Ga 2p was, on average over 2 shifts, 0.08 eV (5%) too large. In r²SCAN, a cell of twice the area moved six shifts in three clean stacks by up to 0.04 eV (4% of a shift of 1 eV), and a 4 × 4 mesh of k-points by up to 0.01. A shift between two layers includes this model's interface dipole. Its error can only be judged from the band offsets, which have the functional's own error too. In our DFT code's HSE06 its barrier for holes from amorphous Si₃N₄ into GaN, at its (0001) face, is 0.10 eV (23%) over the median of 4 laboratories' measurements, which span 1.6 eV. In our DFT code's HSE06 its barrier for holes from GaN into amorphous Si₃N₄, at its (000-1) face, is 0.51 eV (11% of the latter layer's calculated gap) under the median of 2 laboratories' measurements. Over this study's defects the size checks average 0.02, 0.03 and 0.07 eV at charges 0, ±1 and ±2 (about 9, 3 and 6% of the initial-state changes), though far-reaching forms have none. At ±3 and ±4, where few have one, the correction for the defect's images averages 0.4 eV (25%). No higher charge has one, so those are the least sure. ", "notes": ["An unpaired electron splits the lines of the atoms that it lies on, and the values are of the mean.", "No value is given where it wasn't run, as r²SCAN's hole had drawn electrons into an empty level. That is so in HSE06 for N13 in charge 0.", "No value is given where the hole pulls an empty level under the filled ones, and draws electrons into it, which sudden photoemission need not do. That is so in r²SCAN and PBEsol for N13 in charge 0 and Ga26 in charge 0."], "conventions": "A shift is positive where the binding energy is higher, and counts from a layer's mean line in the clean stack: N 1s and Ga 2p from that of the GaN. A mean line is that of the layer's regular inner atoms, with their mean initial state and the mean screening of up to three of them. A shift's initial-state part is that of the core's Kohn–Sham level in the ground state, and its final-state part is the rest, which comes from how the hole is screened. Each binding energy is calculated as a difference from the same line in a gas, and put on an absolute scale by the measured N 1s at 405.56 eV in NH₃ (as given in Huang, J. Chem. Theory Comput., 20, 7990, 2024). A shift uses no measured value. The valence edge of GaN is its bulk's, at the layer's middle in the clean stack, in each functional's own bands, and a crystal's includes spin–orbit coupling. Its distance from this cell's last filled level is our DFT code's, with r²SCAN's for PBEsol. A measurement from the Fermi level is higher by that level's height over the edge. An IAO charge is an atom's charge in our DFT code's intrinsic atomic orbitals, in HSE06, without the hole. Atoms keep their numbers in the clean stack. A depth counts from the plane that divides two layers, which an interface's own atoms can lie on either side of. Interface 1 is the Ga face, (0001), of GaN under Si₃N₄. Interface 2 is the N face, (000-1), of GaN under Si₃N₄. Added atoms follow the last. A change is an atom's binding energy with the defect, less its own in the clean stack. Places in Å count from the defect's centre, with z across the layers. A size check is what a cell of twice the area, relaxed again, would add to a line's initial-state part, going by the potential at that atom in our DFT code's HSE06. The values don't include it.", "mean_lines_of_the_clean_stack": [{"line": "Ga 2p", "layer": "GaN", "inner_atoms": 45, "of_which_a_hole_counts_in_the_mean": 1, "shift_eV": "the zero", "Ga 2p binding energy from the valence edge of GaN, less that of gaseous GaCl₃ from the vacuum, eV": {"HSE06": -11.12, "r²SCAN": -10.55, "PBEsol": -10.24}, "standard_deviation_of_their_initial_state_shifts_in_PBEsol_eV": 0.06, "slope_of_the_layer's_initial_state_shifts_along_z_in_PBEsol_eV_per_nm": -0.04, "part of the line that is screening by the other layers, in the continuum model, eV": 0.02}, {"line": "N 1s", "layer": "GaN", "inner_atoms": 45, "of_which_a_hole_counts_in_the_mean": 1, "shift_eV": "the zero", "N 1s binding energy from the valence edge of GaN, eV": {"HSE06": 395.25, "r²SCAN": 395.7, "PBEsol": 396.15}, "standard_deviation_of_their_initial_state_shifts_in_PBEsol_eV": 0.08, "slope_of_the_layer's_initial_state_shifts_along_z_in_PBEsol_eV_per_nm": -0.04, "part of the line that is screening by the other layers, in the continuum model, eV": 0.02}, {"line": "N 1s", "layer": "amorphous Si₃N₄", "inner_atoms": 38, "of_which_a_hole_counts_in_the_mean": 3, "shift_eV": {"HSE06": 0.13, "r²SCAN": 0.16, "PBEsol": 0.1}, "N 1s binding energy from the valence edge of GaN, eV": {"HSE06": 395.39, "r²SCAN": 395.87, "PBEsol": 396.26}, "standard_deviation_of_their_initial_state_shifts_in_PBEsol_eV": 0.32, "slope_of_the_layer's_initial_state_shifts_along_z_in_PBEsol_eV_per_nm": 0.22, "part of the line that is screening by the other layers, in the continuum model, eV": -0.03}], "the_same_atoms_in_the_clean_stack": [{"atom": "N13", "place": "0.9 Å into the GaN from interface 2", "bonds_angstrom": {"H174": 1.022, "Ga27": 1.92, "Ga26": 1.928, "Ga29": 1.938}, "iao_charge": -0.83, "N 1s shift, eV": {"HSE06": 0.83, "r²SCAN": 0.84, "PBEsol": 0.74}, "parts_of_PBEsol's_shift_eV": {"initial_state": 0.24, "final_state": 0.5}}, {"atom": "Ga26", "place": "1.5 Å into the GaN from interface 2", "bonds_angstrom": {"N41": 1.922, "N13": 1.928, "N10": 1.93, "N8": 1.939}, "iao_charge": 0.86, "Ga 2p shift, eV": {"HSE06": 0.4, "r²SCAN": 0.39, "PBEsol": 0.37}, "parts_of_PBEsol's_shift_eV": {"initial_state": 0.34, "final_state": 0.03}}], "with_the_defect": [{"charge": "0", "net_spin_moment_mu_B": 1, "hirshfeld_spins_in_dft's_HSE06": {"N13": 0.71}, "Fermi levels at which our DFT code's HSE06 has it lowest of the charges that stayed at the defect, in eV over the valence edge of GaN where that layer comes nearest, in a gap of 3.21 eV": [0.0, 1.38], "place": "1.0 Å into the GaN from interface 2", "atoms_with_a_hole": [{"atom": "N13", "which": "0.0 Å from the defect's centre", "place": "1.0 Å into the GaN from interface 2", "bonds_angstrom": {"Ga27": 1.907, "Ga29": 1.915, "Ga26": 1.918}, "bond_angles_degrees": [114, 117, 118], "iao_charge": -0.6, "size_check_eV": 0.0}, {"atom": "Ga26", "which": "1.9 Å from the defect's centre", "place": "1.5 Å into the GaN from interface 2", "bonds_angstrom": {"N13": 1.918, "N10": 1.922, "N41": 1.926, "N8": 1.93}, "iao_charge": 0.85, "Ga 2p shift, eV": {"HSE06": 0.28}, "change_eV": {"HSE06": -0.12}, "size_check_eV": 0.0}], "near_atoms_angstrom": {"N13": [0.0, 0.0, 0.0], "Ga27": [-1.33, 1.28, 0.46], "Ga29": [1.83, 0.51, 0.27], "Ga26": [-0.49, -1.81, 0.42], "N44": [1.78, 0.51, 2.26], "Ga58": [0.02, 0.0, 2.95], "N41": [-0.46, -1.8, 2.34], "N42": [-1.33, 1.28, 2.39], "N10": [0.85, -2.94, -0.36], "N173": [0.16, 1.66, -2.62], "N11": [-3.07, 0.74, -0.16], "N246": [1.5, -1.09, -2.59], "N15": [2.21, 2.31, -0.26], "N14": [-0.91, 3.08, -0.04], "N8": [-2.2, -2.36, -0.28], "N3": [3.19, -0.71, -0.51], "H161": [-1.08, 3.0, -1.03]}, "PBEsol's initial-state changes of the near atoms' lines, with no hole, eV": {"N13 1s": 0.11, "Ga27 2p": -0.17, "Ga29 2p": -0.18, "Ga26 2p": -0.16, "N44 1s": -0.05, "Ga58 2p": -0.09, "N41 1s": -0.04, "N42 1s": -0.05, "N10 1s": -0.06, "N173 1s": 0.2, "N11 1s": -0.05, "N246 1s": 0.06, "N15 1s": -0.05, "N14 1s": -0.05, "N8 1s": -0.06, "N3 1s": -0.05}}, {"charge": "−1", "net_spin_moment_mu_B": 0, "Fermi levels at which our DFT code's HSE06 has it lowest of the charges that stayed at the defect, in eV over the valence edge of GaN where that layer comes nearest, in a gap of 3.21 eV": [1.38, 3.21], "place": "0.9 Å into the GaN from interface 2", "atoms_with_a_hole": [{"atom": "N13", "which": "0.0 Å from the defect's centre", "place": "0.9 Å into the GaN from interface 2", "bonds_angstrom": {"Ga26": 1.841, "Ga27": 1.842, "Ga29": 1.852}, "bond_angles_degrees": [112, 113, 115], "iao_charge": -0.93, "N 1s shift, eV": {"HSE06": -1.63, "r²SCAN": -1.57, "PBEsol": -1.5}, "parts_of_PBEsol's_shift_eV": {"initial_state": -1.59, "final_state": 0.09}, "change_eV": {"HSE06": -2.46, "r²SCAN": -2.41, "PBEsol": -2.24}, "parts_of_PBEsol's_change_eV": {"initial_state": -1.82, "final_state": -0.42}, "size_check_eV": -0.01}, {"atom": "Ga26", "which": "1.8 Å from the defect's centre", "place": "1.5 Å into the GaN from interface 2", "bonds_angstrom": {"N13": 1.841, "N10": 1.951, "N41": 1.954, "N8": 1.964}, "iao_charge": 0.83, "Ga 2p shift, eV": {"HSE06": -0.59, "r²SCAN": -0.57, "PBEsol": -0.53}, "parts_of_PBEsol's_shift_eV": {"initial_state": -0.52, "final_state": -0.01}, "change_eV": {"HSE06": -0.99, "r²SCAN": -0.96, "PBEsol": -0.9}, "parts_of_PBEsol's_change_eV": {"initial_state": -0.86, "final_state": -0.04}, "size_check_eV": -0.02}], "near_atoms_angstrom": {"N13": [0.0, 0.0, 0.0], "Ga26": [-0.45, -1.71, 0.52], "Ga27": [-1.25, 1.23, 0.56], "Ga29": [1.75, 0.51, 0.36], "Ga58": [0.05, 0.02, 3.02], "N44": [1.82, 0.54, 2.38], "N10": [0.88, -2.92, -0.25], "N41": [-0.44, -1.8, 2.47], "N42": [-1.31, 1.3, 2.51], "N11": [-3.04, 0.76, -0.04], "N246": [1.56, -1.06, -2.52], "N173": [0.28, 1.78, -2.6], "N14": [-0.88, 3.07, 0.06], "N8": [-2.18, -2.34, -0.16], "N15": [2.23, 2.32, -0.15], "H161": [-1.01, 2.94, -0.93], "H163": [-3.01, 0.79, -1.06]}, "PBEsol's initial-state changes of the near atoms' lines, with no hole, eV": {"N13 1s": -1.82, "Ga26 2p": -0.86, "Ga27 2p": -0.85, "Ga29 2p": -0.82, "Ga58 2p": -0.47, "N44 1s": -0.55, "N10 1s": -0.41, "N41 1s": -0.55, "N42 1s": -0.53, "N11 1s": -0.45, "N246 1s": -0.42, "N173 1s": -0.53, "N14 1s": -0.43, "N8 1s": -0.42, "N15 1s": -0.45}}], "agreement_of_the_functionals_on_the_changes": {"margin": 0.1, "all methods": {"on_each_atom's_sign": {"agree": 2, "disagree": 0}, "on_each_pair's_order": {"agree": 1, "disagree": 0}}, "r²SCAN against HSE06": {"on_each_atom's_sign": {"agree": 2, "disagree": 0}, "on_each_pair's_order": {"agree": 1, "disagree": 0}, "mean_difference": 0.04, "mean_absolute_difference_as_percent_of_the_mean_size": 2.3, "mean_absolute_difference_in_changes_between_atoms_as_percent_of_their_mean_size": 1.4}, "PBEsol against HSE06": {"on_each_atom's_sign": {"agree": 2, "disagree": 0}, "on_each_pair's_order": {"agree": 1, "disagree": 0}, "mean_difference": 0.155, "mean_absolute_difference_as_percent_of_the_mean_size": 9.0, "mean_absolute_difference_in_changes_between_atoms_as_percent_of_their_mean_size": 8.8}}, "median minutes for one hole on 32 CPUs, with each functional starting from the last one's orbitals": {"PBEsol": 5.2, "r²SCAN": 5.4, "HSE06": 44.8}, "run_times": ["single points of the ground state in VASP, in PBEsol, then r²SCAN, then HSE06, 3 runs (291 to 292 atoms): 5,937 to 15,449 s each on 32 vCPUs (AMD EPYC, Intel Xeon).", "single points with a core hole in VASP, in PBEsol, then r²SCAN, then HSE06, 10 runs (291 to 292 atoms): 1,924 to 8,141 s each on 32 vCPUs (AMD EPYC, Intel Xeon).", "single points with a core hole in VASP, in PBEsol, then r²SCAN (291 atoms): 2,081 s on 32 vCPUs (AMD EPYC)."]}